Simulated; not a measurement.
{"formula": "Ba3(BO3)2", "space_group": "Pnnm", "property": "spin–orbit splittings at the band edges", "method": {"name": "r²SCAN with spin–orbit coupling", "program": "dft", "known_error": "In our tests on 11 semiconductors with no atom heavier than tellurium, r²SCAN's split-off energies were typically 5% under the measured ones (in Carrier and Wei, arXiv:cond-mat/0403409), while its gaps are usually too narrow, and its spin splittings have had only one test against measurement (Sakano et al., arXiv:1205.3005)."}, "notes": ["The bands, and so the gap, were made self-consistent with spin–orbit coupling, with no atom moved.", "The crystal has an inversion, which with time reversal keeps every level twofold, so no band's spins are split.", "The remaining notes are on the crystal's structure and ground state.", "The gap in r²SCAN is typically 20 to 30% too narrow, by our tests."], "caution": "The crystal's structure or ground state is in some doubt; see the notes after the results.", "structure": {"cell": {"a": 5.157, "b": 7.095, "c": 10.273}, "sites": [["Ba", "2a", 0, 0, 0], ["Ba", "4f", 0, 0.5, 0.1887], ["B", "4g", 0.4762, 0.2661, 0], ["O", "4g", 0.2648, 0.6849, 0], ["O", "8h", 0.1534, 0.7327, 0.3831]], "relaxed_in": "r²SCAN", "starting_structure": "a calculated one from the Materials Project"}, "values": {"r²SCAN_gap_without_the_coupling_eV": 3.67, "r²SCAN_gap_with_the_coupling_eV": 3.67, "valence_top_at": "Γ", "conduction_bottom_at": "Γ", "valence_spin_splitting_meV": 0, "valence_spin_splitting_coefficient_α_eV_Å": 0, "conduction_spin_splitting_meV": 0, "conduction_spin_splitting_coefficient_α_eV_Å": 0}, "ground_state": {"method": "r²SCAN", "program": "dft", "energy_above_hull_meV_per_atom": 71, "magnetic_order": "none"}, "notes_on_the_results": {"notes": ["Without the coupling, neither edge is a threefold level that lies clear of the other bands, so no split-off energy is given.", "The remaining notes are on the crystal's structure and ground state.", "The crystal lies 71 meV per atom above another structure of this formula, one from our own calculations in space group C2/c."]}, "run_times": {"this_property": ["r²SCAN+SOC single point with band energies (22 atoms, 36 k-points, with a search for the band edges over many further k-points): 54 s on 16 vCPUs (Intel Xeon)."]}}